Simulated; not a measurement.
{"formula": "Ba2CaUO6", "space_group": "C2/m", "property": "point defect", "of": {"defect": "O vacancy", "site": ["O", "8j", 0.0413, 0.2621, 0.3063]}, "method": {"name": "HSE06 supercell at one k-point, with the atoms held where r²SCAN left them after a search in PBEsol, and corrected for its size, with a higher spin's energy counted from its closed shell's by a second code", "program": "VASP 6.6.1, with our DFT code for the band gap and the permittivities, our DFT code for the energy of a higher spin against its closed shell, and pydefect 0.10.1 for the correction", "known_error": "Seven anion vacancies' levels were 0.5 eV from measured ones on average. None of those checks against measurement had a state whose energy was counted from its closed shell's by a second code, as one is here."}, "notes": ["The remaining notes are on the crystal's structure and ground state.", "Where empty 5f levels set the gap, that in r²SCAN can be far narrower than a hybrid functional's, and we haven't tested it against measurement.", "With spin–orbit coupling a gap in r²SCAN is usually too narrow, so it needn't be nearer the real one than the gap without."], "caution": "Some of these results are doubtful; see the notes after them.", "values": {"host_band_gap_eV": 4.11, "stable_charges": [2, 1, 0], "further_charges_may_be_stable": true, "transition_levels": [{"charges": "+2/+1", "above_valence_band_eV": 2.32, "below_conduction_band_eV": 1.79}, {"charges": "+1/0", "above_valence_band_eV": 3.09, "below_conduction_band_eV": 1.03}]}, "structure": {"cell": {"a": 10.617, "b": 6.117, "c": 6.193, "beta": 125.52}, "sites": [["Ba", "4i", 0.2502, 0, 0.7431], ["Ca", "2a", 0, 0, 0], ["U", "2d", 0, 0.5, 0.5], ["O", "4i", 0.2652, 0, 0.1902], ["O", "8j", 0.0413, 0.2621, 0.3063]], "relaxed_in": "r²SCAN", "starting_structure": "a calculated one from the Alexandria database"}, "ground_state": {"method": "r²SCAN", "program": "our DFT code", "energy_above_hull_meV_per_atom": 0, "magnetic_order": "none"}, "notes_on_the_results": {"notes": ["Charges from +2 to 0 were calculated, in a supercell of 60 atoms whose images lie 10.6 Å apart. There, at one mean-value k-point, away from Γ, VASP relaxed eight defect structures with PBEsol, and then, with r²SCAN, the best at each charge that the defect held. A relaxation stops, often at its first step in the second functional, once it is predicted to gain under 4 meV more in the first or 8 meV in the second, and that gain is counted. One that runs out of steps may have up to 50 meV left. The size correction (after Kumagai and Oba) uses a static permittivity of 14.0 to 19.5 by axis. Of two sites it is on the one that is lowest at a charge of +2, by 0.04 eV in PBEsol. Its other charges were started only there, and on another site its levels may differ.", "VASP then ran HSE06 on three of the defect's structures and on the perfect cell, with the atoms held. Those are the states that were stable in r²SCAN or might become so, and the hybrid hasn't tested any other charge. The valence-band top is the perfect cell's highest level, moved by r²SCAN's step from its k-point to the true top, and the gap of 4.1 eV is HSE06's by our DFT code. These values leave out spin–orbit coupling, which narrows the ground state's gap by 0.29 eV.", "As the Fermi level rises through the gap, the defect's charge goes from +2 to +1, then 0. (+2/+1) lies 2.32 eV above the valence-band top and 1.79 eV below the conduction-band bottom. (+1/0) lies 3.09 eV above the valence-band top and 1.03 eV below the conduction-band bottom. No negative state was found to be stable in the gap.", "Counting from the valence-band top, the study from r²SCAN's energies, in the same gap, has (+2/+1) at 2.35 eV; (+1/0) at 3.03 eV.", "At a charge of +2, its nearest U (at first 2.09 Å away) moves about 0.05 Å inwards, and its nearest Ca (at first 2.32 Å away) moves about 0.1 Å outwards. At a charge of +1, with one unpaired electron and 81% of the atoms' spin on one U, its nearest U (at first 2.09 Å away) moves by under 0.05 Å on average, and its nearest Ca (at first 2.32 Å away) moves about 0.05 Å outwards. At a charge of 0, with two unpaired electrons and 72% of the atoms' spin on one U, its nearest U (at first 2.09 Å away) moves by under 0.05 Å on average, and its nearest Ca (at first 2.32 Å away) moves about 0.05 Å outwards.", "Where a closed shell's last filled and first empty orbitals lay close in energy and were at least partly localised, our DFT code relaxed it in r²SCAN both without spin and as a triplet. For the charge of 0, where they lay 0.04 eV apart, the triplet was then relaxed in VASP too, and there it lies 2.36 eV lower than the closed shell once the spread carriers have moved with the band edges (0.56 eV lower before), and so takes its place. Our DFT code then ran HSE06 on both spins, each held at its own structure in r²SCAN. The higher spin's energy is VASP's for the closed shell plus our DFT code's difference, and its atoms' spins are our DFT code's, by Hirshfeld's partition. In HSE06 the triplet at 0 is 0.93 eV lower than the closed shell, and takes its place. No state with opposed spins and no net moment was sought.", "At a charge of 0, HSE06 leaves a force of 0.9 eV/Å, net of any in the perfect cell, on an atom, so that state might gain up to some tenths of an eV by relaxing.", "Much of the conduction-band bottom lies on U, whose 5f levels r²SCAN misplaces, so the defect's levels are less sure than usual. No run was made at a negative charge, since the search stops where PBEsol shows no level of the defect's own for more electrons, so such a state isn't ruled out.", "Each charge's spin was chosen at a k-point that splits degenerate levels, and in PBEsol unless another came close there or a triplet was run as above, so a higher one may be the true one.", "HSE06 often makes so wide a gap too narrow, by a few tenths of an eV or, in the widest, by over 2 eV, so levels may lie further from one edge or both than is given, and one just inside the true gap may be missed.", "Another form of this crystal is 1 meV per atom lower, so this one may be unstable to a distortion that this supercell can't hold."]}, "run_times": {"this_property": ["Our DFT code, r²SCAN single point (10 atoms, 60 k-points): 7 s on 4 vCPUs (Intel Xeon).", "Our DFT code, HSE06 single point with band energies (10 atoms, 60 k-points, bands at 7 k-points): 62 s on 16 vCPUs (Intel Xeon).", "Our DFT code, r²SCAN single point with band energies (10 atoms, 5×5×5 k-mesh, bands at 4 k-points): 13 s on 4 vCPUs (Intel Xeon).", "Our DFT code, r²SCAN DFPT Γ-point phonons, permittivity and Born charges with their ground state (10 atoms, 108 k-points, 288-point k-mesh for the field's response in a reduced basis, 768-point k-mesh for the sum of the electric susceptibility): 11 min on 16 vCPUs (Intel Xeon).", "pydefect, finite-size charge corrections, 9 runs: 2 to 3 s each on 4 vCPUs (AMD EPYC), summing to 23 s.", "Our DFT code, r²SCAN relaxation of a supercell's atoms, to compare its spins, 2 runs (59 atoms, 1 k-point): 4.0 min (4 steps) and 27 min (spin-polarised, 5 steps) on 4 vCPUs (Intel Xeon).", "Our DFT code, HSE06 single point of a supercell, to compare its spins, 2 runs (59 atoms, 1 k-point): 7.3 min and 12 min (spin-polarised) on 4 vCPUs (Intel Xeon).", "Its runs, timed or not, include those on the perfect crystal, and the semilocal search for the defect's structures."]}}